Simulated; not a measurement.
{"formula": "Bi4SeS2", "space_group": "R-3m", "property": "electron–phonon coupling and superconductivity", "method": {"name": "An attempt at harmonic phonons and their coupling to the electrons by linear response in r²SCAN, without spin–orbit coupling, and then at the isotropic Eliashberg equations, with an assumed μ* of 0.13, the conventional value (arXiv:cond-mat/9604124), which we take at the phonons' root mean square energy", "program": "dft", "known_error": "In our tests on 39 superconductors it gave 0.3 to 5.5 times the measured transition temperature, and typically 1.3 times, on 20 its λ was typically 1.5 times the value inferred from experiment, and a few metals that hardly superconduct, or don't, got transitions of up to 12 K. Those runs had passed the checks that this one failed."}, "notes": ["Spin–orbit coupling is left out, which may matter with Bi.", "The second relaxation and the linear response have no dispersion forces."], "caution": "Some of these results are doubtful; see the notes after them.", "values": {"electron_phonon_coupling_lambda": null, "superconducting_temperature_K": null}, "structure": {"cell": {"a": 4.207, "c": 39.907}, "sites": [["Bi", "6c", 0, 0, 0.1447], ["Bi", "6c", 0, 0, 0.2862], ["Se", "3a", 0, 0, 0], ["S", "6c", 0, 0, 0.4143]], "relaxed_in": "r²SCAN+rVV10", "starting_structure": "a calculated one, made by putting other elements into a structure from the Materials Project or the Crystallography Open Database and relaxing it with the learned potential PET-OMat"}, "ground_state": {"method": "r²SCAN+rVV10", "program": "dft", "energy_above_hull_meV_per_atom": 42, "magnetic_order": "none"}, "notes_on_the_results": {"notes": ["No value is given. It is a semimetal or a poor metal, with a plasma energy of 1.3 eV in r²SCAN, whose few carriers depend too much on the functional and the mesh.", "The run's numbers follow all the same. They may be far off.", "The DFT code relaxed the crystal again in r²SCAN, where its volume is 4.2% larger, its cell's proportions change by 4% and its atoms move by up to 0.11 Å. Linear response gave its harmonic phonons and their coupling to the electrons, on a mesh that stands for a supercell 17 Å wide. The electrons' smearing of 0.4 eV, with which the phonons were calculated, can hide a weak charge-density wave. For the sums over the Fermi surface, the phonons and their coupling were interpolated onto a much denser mesh.", "Coupling: λ = 0.24, with 0.11 states per eV per atom at r²SCAN's Fermi level. The phonons that couple have a logarithmic mean of 5.8 meV and a root mean square of 11.5 meV, so λ⟨ω²⟩ = 31 meV². That product goes inversely as the mass of the atoms that move, so it weighs light atoms most, and compares the strength of scattering only between crystals of like masses. The highest phonon is 28.7 meV.", "Phonons under 10.1 meV give half of λ. By wavevector, the 4% of the zone that couples most strongly gives half. The three lowest of the 21 branches give 36%. By the atoms that move, Bi gives 0.19, Se gives 0.02 and S gives 0.02.", "Transition: the isotropic Eliashberg equations give none down to 0.1 K with an assumed repulsion of μ* = 0.13, or even 0.10.", "The coupling makes the electrons 1 + λ = 1.24 times as heavy, and with that their heat capacity over the temperature is γ = 2.30 mJ/(mol K²) per formula unit. The bands alone give a plasma energy of E = 1.3 eV and a Fermi speed of v = 0.42 × 10⁶ m/s, in the mean over directions. With no isotropic transition, no gap, penetration depth or coherence length is given.", "With an eighth of the points on the mesh for the Fermi surface, λ comes out 4% higher. The full mesh's density of states is within 3% of the converged one. The phonons' own mesh wasn't refined. At q = (0, 0, 1.5) and q = (0.5, 0, 0.5) in the reciprocal axes of the cell that is given, where a distortion would double the primitive cell, the phonons are merely interpolated, so an instability there could be missed. The usual correction of the interpolated phonons, from a finer mesh of k-points, couldn't be had, so they are interpolated plainly, which can put λ a fifth or more off."]}, "run_times": {"this_property": ["r²SCAN single point (7 atoms, 64 k-points): 11 s on 4 vCPUs (Intel Xeon Platinum 8259CL).", "r²SCAN relaxation (7 atoms, 196 k-points, 8 steps): 24 s on 4 vCPUs (Intel Xeon Platinum 8259CL).", "r²SCAN relaxation (7 atoms, 432 k-points, 5 steps): 6 s on 16 vCPUs (AMD EPYC).", "r²SCAN DFPT electron–phonon coupling with its ground state, Boltzmann resistivity and Eliashberg equations (7 atoms, 128 k-points, 16-point q-mesh, 3,456-point fine k- and q-mesh): 32 min on 60 vCPUs (AMD EPYC).", "Together these used 32 vCPU-hours."]}}